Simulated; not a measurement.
{"formula": "Tl3MnIn3Cl8", "space_group": "R-3m", "property": "electric field gradients and quadrupole couplings", "method": {"name": "r²SCAN+U+rVV10 (U = 1.7 eV on Mn)", "program": "dft", "known_error": "In our tests on 74 crystals, none a known magnet or with a U, 83 quadrupole couplings lay typically 10% from the measured ones, but small ones can be far off, and in four salts with nearly degenerate d orbitals Fe's Mössbauer splittings were mostly 1.6 to 3 times too large."}, "notes": ["The gradients are for atoms at rest. Vzz is the tensor's principal value of largest size. A coupling is the size of eQVzz/h, for the isotope's tabulated quadrupole moment Q (Stone, IAEA, INDC(NDS)-0833, 2021). A site's number counts its element's sites in the structure's order.", "Spin–orbit coupling is left out, which can move the gradients at and beside Tl and In. In our tests it moved some heavy elements' by next to nothing, and Bi's in Bi₂Se₃ by over half.", "We haven't compared a gradient at Tl with measurement, so the known error doesn't cover it.", "The gradients are those of the magnetic state, whose order, uneven filling of the orbitals or slight distortion can give a site a gradient or an asymmetry that the structure's symmetry forbids. Where it makes a site's atoms differ, the largest is given. An NQR line leaves out the hyperfine field of that order, which would split it.", "The remaining notes are on the crystal's structure and ground state.", "In our tests on five chlorides and bromides, the gap in r²SCAN with a U was up to 1.5 eV too narrow.", "With spin–orbit coupling a gap in r²SCAN+U+rVV10 is usually too narrow, so it needn't be nearer the real one than the gap without.", "r²SCAN+U+rVV10 can choose the wrong magnetic order, or give one to a crystal that really has none."], "caution": "The crystal's structure or ground state is in some doubt; see the notes after the results.", "structure": {"cell": {"a": 8.847, "c": 21.699}, "sites": [["Tl", "9d", 0.5, 0, 0.5], ["Mn", "3a", 0, 0, 0], ["In", "9e", 0.5, 0, 0], ["Cl", "6c", 0, 0, 0.251], ["Cl", "18h", 0.1376, 0.8624, 0.0681]], "relaxed_in": "r²SCAN+U+rVV10 (U = 1.7 eV on Mn)", "starting_structure": "a calculated one from the Alexandria database"}, "values": {"sites": {"Tl": {"Vzz_1e21_V_per_m2": 7.91, "asymmetry": 0.42}, "Mn": {"Vzz_1e21_V_per_m2": 0.082, "asymmetry": 0.0, "isotope": "55Mn", "quadrupole_coupling_size_MHz": 0.651, "highest_NQR_line_MHz": 0.195}, "In": {"Vzz_1e21_V_per_m2": 3.01, "asymmetry": 0.36, "isotope": "115In", "quadrupole_coupling_size_MHz": 56.2, "highest_NQR_line_MHz": 9.26}, "Cl1": {"Vzz_1e21_V_per_m2": 0.028, "asymmetry": 0.0, "Vzz_axis": "along c", "isotope": "35Cl", "quadrupole_coupling_size_MHz": 0.054, "highest_NQR_line_MHz": 0.027}, "Cl2": {"Vzz_1e21_V_per_m2": 2.54, "asymmetry": 0.02, "Vzz_axis": "towards a neighbouring Mn", "isotope": "35Cl", "quadrupole_coupling_size_MHz": 5.02, "highest_NQR_line_MHz": 2.51}}}, "ground_state": {"method": "r²SCAN+U+rVV10", "program": "dft", "energy_above_hull_meV_per_atom": 88, "magnetic_order": "ferromagnetic", "kind_of_order_is_decided_in_this_method": false}, "notes_on_the_results": {"notes": ["By Löwdin's projections, Cl1's p orbital along the axis of Vzz holds 1.80 electrons, and the two across it 1.80 each on average; Cl2's p orbital along the axis of Vzz holds 1.85 electrons, and the two across it 1.83 each on average. These counts move charge from anions to cations, so they compare only between sites with like neighbours, and to about 0.03 electron. In our tests an imbalance of under 0.2 electron followed the gradient poorly.", "The remaining notes are on the crystal's structure and ground state.", "The magnetic order is undecided, since the lowest states are too close to rank with confidence. The spins lie 8.8 Å or more apart and hardly couple, so they would be paramagnetic at all but the lowest temperatures.", "The gap depends on the order: in r²SCAN+U+rVV10 and on the same k-points, another state, with opposed spins and no net moment, has a gap that is 0.06 eV wider."]}, "run_times": {"this_property": ["r²SCAN+U+rVV10 single point with electric field gradients (15 atoms, 108 k-points, spin-polarised): 27 s on 16 vCPUs (Intel Xeon).", "r²SCAN+U+rVV10 single point (15 atoms, 108 k-points, spin-polarised): 28 s on 16 vCPUs (AMD EPYC).", "Together these used 15 vCPU-minutes."]}}